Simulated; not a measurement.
{"formula": "La4NiIn", "space_group": "P2_1/m", "property": "plasma frequency and Fermi velocity", "method": {"name": "r²SCAN", "program": "The DFT code and BoltzTraP2 26.3.1", "known_error": "In our tests on 28 metals, its plasma frequencies missed the measured ones by 13% in the median and were mostly too high, most of all in the magnets Fe and FeSn, at 1.7 and 2.6 times the measured."}, "notes": ["BoltzTraP2 interpolated the bands from 3249 irreducible k-points. The sums over the Fermi surface are at 300 K, without spin–orbit coupling. The plasma frequency is Drude's, unscreened. All electrons are taken to have one mean free path λ, which isn't calculated. Correlations that make electrons heavier are left out.", "These are the figures of the magnetic order that is given, and can change much with that order."], "caution": "The crystal's structure or ground state is in some doubt; see the notes after the results.", "structure": {"cell": {"a": 5.934, "b": 7.209, "c": 8.788, "beta": 102.66}, "sites": [["La", "2e", 0.1049, 0.25, 0.0379], ["La", "2e", 0.7884, 0.25, 0.6107], ["La", "4f", 0.3657, 0.5061, 0.7739], ["Ni", "2e", 0.6444, 0.25, 0.9492], ["In", "2e", 0.2254, 0.25, 0.4196]], "relaxed_in": "r²SCAN", "starting_structure": "a calculated one from the Alexandria database"}, "values": {"plasma_frequency_eV": 2.09, "rms_fermi_velocity_1e5_m_per_s": 2.45, "resistivity_times_mean_free_path_1e-16_ohm_m2": 30.0, "lowest_plasma_frequency_eV": 1.84, "highest_plasma_frequency_eV": 2.34, "resistivity_times_mean_free_path_along_best_axis_1e-16_ohm_m2": 25.6, "resistivity_times_mean_free_path_along_worst_axis_1e-16_ohm_m2": 36.8, "spin_polarisation_of_current_percent": 2}, "ground_state": {"method": "r²SCAN", "program": "dft", "energy_above_hull_meV_per_atom": 41, "magnetic_order": "ferromagnetic", "kind_of_order_is_decided_in_this_method": false}, "notes_on_the_results": {"notes": ["The plasma frequency is 2.34 eV along b, 2.08 at 11° from the normal to the ab plane and 1.84 at 11° from a, with a root mean square of 2.09.", "The resistivity times λ is 25.6 × 10⁻¹⁶ Ω m² along b, 29.6 at 11° from the normal to the ab plane and 36.8 at 11° from a, with a harmonic mean of 30.0.", "The mean plasma frequency is 1.50 eV for the majority spin and 1.47 eV for the minority spin, which add in squares. In these sums the two spins have 0.45 and 0.40 states per eV and atom, with root-mean-square velocities of 2.40 and 2.51 × 10⁵ m/s. With one relaxation time, the current's spin polarisation is 2%, in favour of the majority spin.", "The remaining notes are on the crystal's structure and ground state.", "The magnetic order is undecided, since a rougher run with opposed spins, which are slight within the atomic spheres, ended near or below parallel spins and wasn't followed up. DFT often gives a metal weak moments that the real one lacks, so this one's may not be real."]}, "run_times": {"this_property": ["r²SCAN single point with band energies, 14 runs (12 atoms, 270 k-points, spin-polarised): from 77 s (bands at 65 k-points) to 2.4 min (bands at 650 k-points) on 16 vCPUs (AMD EPYC), summing to 27 min.", "BoltzTraP2, band interpolation and Boltzmann transport, 4 runs (12 atoms, 18 bands): from 4 s (65 irreducible k-points) to 10 s (1,210 irreducible k-points) on 4 vCPUs (AMD EPYC), summing to 24 s.", "BoltzTraP2, band interpolation and Boltzmann transport (12 atoms, 18 bands, 3,249 irreducible k-points): 36 s on 32 vCPUs (AMD EPYC).", "Together these used 7.4 vCPU-hours."]}}